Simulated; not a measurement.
{"series": "On oxides, a metal atom takes as many hfac as its valence", "what_changes": "the surface", "about": "These values are gathered from the members' own records, and the series may have further members that aren't given here. A pair of members is compared in the methods that have both. The methods disagree on it if two put it in opposite orders, each by more than any stated margin, and it's otherwise too close to tell if one is within that margin. Signs are counted likewise. A percentage is null where the mean size is within the margin. Agreement between methods doesn't show that they're right.", "quantities": [{"quantity": "the energy to take up the last ligand from its acid, in eV", "methods_and_checks": ["A model of a step in thermal atomic layer etching. Materials and reagents are varied systematically, so this pair needn't be a known or workable etch. Each value is the energy of its equation's right side less the left, so a large positive one is a very unfavourable step. What isn't in square brackets is a gas. Each gas is the one written molecule, though some would condense or form dimers, as those of Al and Ga do strongly. Plane-wave PAW DFT, with no zero-point terms. Learned potentials proposed the structures, r²SCAN+rVV10 converged them, and any other method is a single point on those. RPBE has no dispersion term, so can put a state that dispersion binds, as it does a large adsorbed molecule, far too high. This sort missed our check against whether acetylacetone etches oxide powders continuously, a little or not at all, which tests only an order. Over 9 cases, the energy of an atom's whole removal from one flat face in r²SCAN+rVV10 put 7 of 20 like pairs (35%) in the measured order, where the mark was 75% and chance gives 50%. So these energies alone don't tell which oxides an acid etches. No other acid was tested. Split afterwards, 4 of 6 pairs of one valence were right, but only 3 of the other 14. The likely reason is that these energies lack the entropy of the gas that is used up, and so favour a metal that takes more ligands. With two or more ligands on the atom, one search alone can miss a far lower form. "], "members": [{"member": "amorphous SiO₂ with 1.4 free OH per nm²", "note": "[Si with 3 hfac, 3 H] + Hhfac → [Si with 4 hfac, 4 H]. On the surface SiC₁₅H₃O₇F₁₈ is held as an anion, with a Bader charge of -0.7. With 3 hfac, 1 proton lies under the surface, and no way there was calculated. So that state's energy isn't that of binding on top. With 3 hfac, the Si atom has moved 3.6 Å from its site, and is already partly removed. With 4 hfac, 1 proton lies under the surface, and no way there was calculated. So that state's energy isn't that of binding on top. With 4 hfac, 1 of the surface's own O has changed site. That state's energy includes this, on which the methods can differ much. With 4 hfac, the Si atom has moved 3.9 Å from its site, and is already partly removed. hfac is hexafluoroacetylacetonate. By a learned potential, the surface with 3 hfac on its Si atom and 3 H on its O atoms is metastable by about 0.5 eV. The reacting Si is in a strained three-membered ring, so it's probably more reactive than most of a silica surface. The whole face can rebuild to a lower form. Its own record lists a doubt.", "r²SCAN+rVV10": -0.51, "HSE06-D3(BJ)": -0.3, "rev-vdW-DF2": -0.35, "RPBE": 0.48, "ωB97M-V": -0.57}, {"member": "bare CaO(100)", "note": "One of its states wasn't found as a sound minimum, though it may have one."}, {"member": "bare CoO(100)", "note": "[Co with 1 hfac, 1 H] + Hhfac → [Co with 2 hfac, 2 H]. With 2 hfac, a form with a ligand on a neighbouring atom may lie lower. hfac is hexafluoroacetylacetonate. HSE06-D3(BJ) and rev-vdW-DF2 are less sure here. Its own record lists a doubt.", "r²SCAN+rVV10": -1.96, "HSE06-D3(BJ)": -1.39, "rev-vdW-DF2": -2.09}, {"member": "bare Cr₂O₃(01-12)", "note": "[Cr with 2 hfac, 2 H] + Hhfac → [Cr with 3 hfac, 3 H]. With 2 hfac, the Cr atom has moved 2.1 Å from its site, and is already partly removed. With 3 hfac, the Cr atom has moved 2.3 Å from its site, and is already partly removed. hfac is hexafluoroacetylacetonate. By a learned potential, the surface with 3 hfac on its Cr atom and 3 H on its O atoms is metastable by about 1.1 eV. Its own record lists a doubt.", "r²SCAN+rVV10": -2.19, "HSE06-D3(BJ)": -1.66, "rev-vdW-DF2": -1.39, "RPBE": 0.83}, {"member": "bare CuO(111)", "note": "[Cu with 1 hfac, 1 H] + Hhfac → [Cu with 2 hfac, 2 H]. With 2 hfac, 1 of the surface's own O has changed site. That state's energy includes this, on which the methods can differ much. hfac is hexafluoroacetylacetonate. By a learned potential, the surface with 2 hfac on its Cu atom and 2 H on its O atoms is metastable by about 0.9 eV. RPBE and rev-vdW-DF2 are less sure here. Its own record lists a doubt.", "r²SCAN+rVV10": -1.36, "HSE06-D3(BJ)": -0.75, "rev-vdW-DF2": -0.85, "RPBE": 0.9}, {"member": "bare Cu₂O(111)", "note": "[surface] + Hhfac → [Cu with 1 hfac, 1 H]. hfac is hexafluoroacetylacetonate. Its own record lists a doubt.", "r²SCAN+rVV10": -1.71, "HSE06-D3(BJ)": -1.58, "RPBE": -0.04}, {"member": "bare MgO(100)", "note": "[Mg with 1 hfac, 1 H] + Hhfac → [Mg with 2 hfac, 2 H]. hfac is hexafluoroacetylacetonate. By DFT, the surface with 2 hfac on its Mg atom and 2 H on its O atoms is metastable by about 0.3 eV. Its own record lists a doubt.", "r²SCAN+rVV10": -1.35, "rev-vdW-DF2": -1.17, "RPBE": -0.5, "ωB97M-V": -1.34}, {"member": "bare NiO(100)", "note": "[Ni with 1 hfac, 1 H] + Hhfac → [Ni with 2 hfac, 2 H]. With 2 hfac, the Ni atom has moved 2.9 Å from its site, and is already partly removed. hfac is hexafluoroacetylacetonate. HSE06-D3(BJ) is less sure here. Its own record lists a doubt.", "r²SCAN+rVV10": -1.53, "HSE06-D3(BJ)": -1.09, "rev-vdW-DF2": -1.43, "RPBE": -0.11}, {"member": "bare amorphous Al₂O₃", "note": "[Al with 2 hfac, 2 H] + Hhfac → [Al with 3 hfac, 3 H]. With 3 hfac, the Al atom has moved 3.5 Å from its site, and is already partly removed. hfac is hexafluoroacetylacetonate. By a learned potential, the surface with 3 hfac on its Al atom and 3 H on its O atoms is metastable by about 0.5 eV. Its own record lists a doubt.", "r²SCAN+rVV10": -1.08, "HSE06-D3(BJ)": -0.71, "rev-vdW-DF2": -0.89, "RPBE": 0.26, "ωB97M-V": -1.07}, {"member": "bare amorphous HfO₂", "note": "[Hf with 3 hfac, 3 H] + Hhfac → [Hf with 4 hfac, 4 H]. With 3 hfac, the Hf atom has moved 3.0 Å from its site, and is already partly removed. With 4 hfac, the Hf atom has moved 5.3 Å from its site, and is already partly removed. hfac is hexafluoroacetylacetonate. By a learned potential, the surface with 4 hfac on its Hf atom and 4 H on its O atoms is metastable by about 0.9 eV. Its own record lists a doubt.", "r²SCAN+rVV10": -0.98, "HSE06-D3(BJ)": -0.69, "rev-vdW-DF2": -0.66, "RPBE": 0.65, "ωB97M-V": -1.08}, {"member": "bare anatase TiO₂(101)", "note": "[Ti with 3 hfac, 3 H] + Hhfac → [Ti with 4 hfac, 4 H]. With 3 hfac, the Ti atom has moved 3.0 Å from its site, and is already partly removed. With 4 hfac, the Ti atom has moved 3.1 Å from its site, and is already partly removed. hfac is hexafluoroacetylacetonate. By a learned potential, the surface with 3 hfac on its Ti atom and 3 H on its O atoms is metastable by about 1.5 eV. Its own record lists a doubt.", "r²SCAN+rVV10": -1.54, "HSE06-D3(BJ)": -1.0, "rev-vdW-DF2": -0.91, "RPBE": 1.65}, {"member": "bare bixbyite In₂O₃(111)", "note": "[In with 2 hfac, 2 H] + Hhfac → [In with 3 hfac, 3 H]. With 2 hfac, a ligand is mainly bonded to a neighbouring In atom. With 3 hfac, the In atom has moved 2.2 Å from its site, and is already partly removed. hfac is hexafluoroacetylacetonate. By a learned potential, the surface with 3 hfac on its In atom and 3 H on its O atoms is metastable by about 1.6 eV. Its own record lists a doubt.", "r²SCAN+rVV10": -1.51, "HSE06-D3(BJ)": -1.24, "ωB97M-V": -1.54}, {"member": "bare bixbyite Sc₂O₃(111)", "note": "[Sc with 2 hfac, 2 H] + Hhfac → [Sc with 3 hfac, 3 H]. With 2 hfac, 1 of the surface's own O has changed site. That state's energy includes this, on which the methods can differ much. With 2 hfac, a ligand is mainly bonded to a neighbouring Sc atom. With 3 hfac, the Sc atom has moved 2.3 Å from its site, and is already partly removed. hfac is hexafluoroacetylacetonate. By a learned potential, the surface with 3 hfac on its Sc atom and 3 H on its O atoms is metastable by about 1.2 eV. Its own record lists a doubt.", "r²SCAN+rVV10": -2.06, "HSE06-D3(BJ)": -1.89, "rev-vdW-DF2": -1.58, "RPBE": -0.16, "ωB97M-V": -2.04}, {"member": "bare bixbyite Y₂O₃(111)", "note": "[Y with 2 hfac, 2 H] + Hhfac → [Y with 3 hfac, 3 H]. With 3 hfac, 1 of the surface's own O has changed site. That state's energy includes this, on which the methods can differ much. With 3 hfac, a ligand is mainly bonded to a neighbouring Y atom. hfac is hexafluoroacetylacetonate. By a learned potential, the surface with 3 hfac on its Y atom and 3 H on its O atoms is metastable by about 1.6 eV.", "r²SCAN+rVV10": -2.69, "HSE06-D3(BJ)": -2.29, "rev-vdW-DF2": -2.21, "ωB97M-V": -2.74}, {"member": "bare hexagonal La₂O₃(0001)", "note": "[La with 2 hfac, 2 H] + Hhfac → [La with 3 hfac, 3 H]. hfac is hexafluoroacetylacetonate. By a learned potential, the surface with 3 hfac on its La atom and 3 H on its O atoms is metastable by about 0.3 eV. Its own record lists a doubt.", "r²SCAN+rVV10": -2.4, "HSE06-D3(BJ)": -2.11, "rev-vdW-DF2": -1.87, "RPBE": 0.13, "ωB97M-V": -2.38}, {"member": "bare monoclinic HfO₂(-111)", "note": "[Hf with 3 hfac, 3 H] + Hhfac → [Hf with 4 hfac, 4 H]. With 3 hfac, 1 proton lies under the surface, and no way there was calculated. So that state's energy isn't that of binding on top. With 3 hfac, a ligand is mainly bonded to a neighbouring Hf atom. With 4 hfac, 1 proton lies under the surface, and no way there was calculated. So that state's energy isn't that of binding on top. With 4 hfac, the Hf atom has moved 4.2 Å from its site, and is already partly removed. hfac is hexafluoroacetylacetonate. By a learned potential, the surface with 3 hfac on its Hf atom and 3 H on its O atoms is metastable by about 1.7 eV. Its own record lists a doubt.", "r²SCAN+rVV10": -1.63, "HSE06-D3(BJ)": -1.18, "RPBE": 0.67, "ωB97M-V": -1.63}, {"member": "bare monoclinic ZrO₂(-111)", "note": "One of its states wasn't found as a sound minimum, though it may have one."}, {"member": "bare rutile GeO₂(110)", "note": "[Ge with 3 hfac, 3 H] + Hhfac → [Ge with 4 hfac, 4 H]. With 3 hfac, the Ge atom has moved 4.5 Å from its site, and is already partly removed. With 4 hfac, the Ge atom has moved 4.3 Å from its site, and is already partly removed. hfac is hexafluoroacetylacetonate. By a learned potential, the surface with 3 hfac on its Ge atom and 3 H on its O atoms is metastable by about 1.2 eV. Its own record lists a doubt.", "r²SCAN+rVV10": -0.59, "ωB97M-V": -0.79}, {"member": "bare rutile SnO₂(110)", "note": "One of its states wasn't found as a sound minimum, though it may have one."}, {"member": "bare rutile TiO₂(110)", "note": "[Ti with 3 hfac, 3 H] + Hhfac → [Ti with 4 hfac, 4 H]. With 3 hfac, the Ti atom has moved 2.3 Å from its site, and is already partly removed. With 4 hfac, the Ti atom has moved 5.9 Å from its site, and is already partly removed. hfac is hexafluoroacetylacetonate. By a learned potential, the surface with 3 hfac on its Ti atom and 3 H on its O atoms is metastable by about 1.4 eV. Its own record lists a doubt.", "r²SCAN+rVV10": -0.57, "HSE06-D3(BJ)": -0.22, "rev-vdW-DF2": -0.23, "ωB97M-V": -0.75}, {"member": "bare wurtzite ZnO(10-10)", "note": "[Zn with 1 hfac, 1 H] + Hhfac → [Zn with 2 hfac, 2 H]. hfac is hexafluoroacetylacetonate. By DFT, the surface with 2 hfac on its Zn atom and 2 H on its O atoms is metastable by about 0.6 eV. Its own record lists a doubt.", "r²SCAN+rVV10": -1.81, "HSE06-D3(BJ)": -1.66, "rev-vdW-DF2": -1.46, "RPBE": -0.38, "ωB97M-V": -1.85}, {"member": "bare α-Al₂O₃(0001)", "note": "[Al with 2 hfac, 2 H] + Hhfac → [Al with 3 hfac, 3 H]. With 3 hfac, the Al atom has moved 3.0 Å from its site. hfac is hexafluoroacetylacetonate. Its own record lists a doubt.", "r²SCAN+rVV10": -2.53, "HSE06-D3(BJ)": -2.26, "rev-vdW-DF2": -2.22, "ωB97M-V": -2.61}, {"member": "bare α-Fe₂O₃(01-12)", "note": "[Fe with 2 hfac, 2 H] + Hhfac → [Fe with 3 hfac, 3 H]. With 2 hfac, the Fe atom has moved 2.1 Å from its site, and is already partly removed. With 3 hfac, the Fe atom has moved 2.2 Å from its site, and is already partly removed. hfac is hexafluoroacetylacetonate. By a learned potential, the surface with 2 hfac on its Fe atom and 2 H on its O atoms is metastable by about 0.8 eV. HSE06-D3(BJ) is less sure here. Its own record lists a doubt.", "r²SCAN+rVV10": -1.72, "HSE06-D3(BJ)": -1.34, "rev-vdW-DF2": -1.07, "RPBE": 0.65}, {"member": "bare β-Ga₂O₃(010)", "note": "[Ga with 2 hfac, 2 H] + Hhfac → [Ga with 3 hfac, 3 H]. With 2 hfac, 1 of the surface's own O has changed site. That state's energy includes this, on which the methods can differ much. With 2 hfac, the Ga atom has moved 3.7 Å from its site, and is already partly removed. With 3 hfac, 1 of the surface's own O has changed site. That state's energy includes this, on which the methods can differ much. With 3 hfac, the Ga atom has moved 3.5 Å from its site, and is already partly removed. hfac is hexafluoroacetylacetonate. By a learned potential, the surface with 2 hfac on its Ga atom and 2 H on its O atoms is metastable by about 0.3 eV. The whole face can rebuild to a lower form. Its own record lists a doubt.", "r²SCAN+rVV10": -2.69, "HSE06-D3(BJ)": -2.41, "rev-vdW-DF2": -2.14, "RPBE": -0.17, "ωB97M-V": -2.9}]}, {"quantity": "the energy for the atom to leave with its ligands, in eV", "methods_and_checks": ["A model of a step in thermal atomic layer etching. Materials and reagents are varied systematically, so this pair needn't be a known or workable etch. Each value is the energy of its equation's right side less the left, so a large positive one is a very unfavourable step. What isn't in square brackets is a gas. Each gas is the one written molecule, though some would condense or form dimers, as those of Al and Ga do strongly. Plane-wave PAW DFT, with no zero-point terms. Learned potentials proposed the structures, r²SCAN+rVV10 converged them, and any other method is a single point on those. RPBE has no dispersion term, so can put a state that dispersion binds, as it does a large adsorbed molecule, far too high. This sort missed our check against whether acetylacetone etches oxide powders continuously, a little or not at all, which tests only an order. Over 9 cases, the energy of an atom's whole removal from one flat face in r²SCAN+rVV10 put 7 of 20 like pairs (35%) in the measured order, where the mark was 75% and chance gives 50%. So these energies alone don't tell which oxides an acid etches. No other acid was tested. Split afterwards, 4 of 6 pairs of one valence were right, but only 3 of the other 14. The likely reason is that these energies lack the entropy of the gas that is used up, and so favour a metal that takes more ligands. With two or more ligands on the atom, one search alone can miss a far lower form. "], "members": [{"member": "amorphous SiO₂ with 1.4 free OH per nm²", "note": "[Si with 4 hfac, 4 H] → [vacancy, 4 H] + Si(hfac)₄. With 4 hfac, 1 proton lies under the surface, and no way there was calculated. So that state's energy isn't that of binding on top. With 4 hfac, 1 of the surface's own O has changed site. That state's energy includes this, on which the methods can differ much. With 4 hfac, the Si atom has moved 3.9 Å from its site, and is already partly removed. Around the vacancy, 1 proton lies under the surface, and no way there was calculated. So that state's energy isn't that of binding on top. Around the vacancy, 1 of the surface's own O has changed site. That state's energy includes this, on which the methods can differ much. By a learned potential, the surface without its Si atom and with 4 H in its place is metastable by about 1.1 eV. The reacting Si is in a strained three-membered ring, so it's probably more reactive than most of a silica surface. The whole face can rebuild to a lower form. Its own record lists a doubt.", "r²SCAN+rVV10": 1.97, "HSE06-D3(BJ)": 1.63, "rev-vdW-DF2": 1.6, "RPBE": -0.79, "ωB97M-V": 1.93}, {"member": "bare CaO(100)", "note": "One of its states wasn't found as a sound minimum, though it may have one."}, {"member": "bare CoO(100)", "note": "[Co with 2 hfac, 2 H] → [vacancy, 2 H] + Co(hfac)₂. With 2 hfac, a form with a ligand on a neighbouring atom may lie lower. In r²SCAN+rVV10 another spin of Co(hfac)₂ lies within 0.3 eV, which the other methods didn't calculate and may prefer. HSE06-D3(BJ) and rev-vdW-DF2 are less sure here. Its own record lists a doubt.", "r²SCAN+rVV10": 3.28, "HSE06-D3(BJ)": 2.61, "rev-vdW-DF2": 2.45, "RPBE": -0.92}, {"member": "bare Cr₂O₃(01-12)", "note": "[Cr with 3 hfac, 3 H] → [vacancy, 3 H] + Cr(hfac)₃. With 3 hfac, the Cr atom has moved 2.3 Å from its site, and is already partly removed. By a learned potential, the surface with 3 hfac on its Cr atom and 3 H on its O atoms is metastable by about 1.1 eV. HSE06-D3(BJ) is less sure here. Its own record lists a doubt.", "r²SCAN+rVV10": 4.97, "HSE06-D3(BJ)": 4.17, "rev-vdW-DF2": 3.38}, {"member": "bare CuO(111)", "note": "[Cu with 2 hfac, 2 H] → [vacancy, 2 H] + Cu(hfac)₂. With 2 hfac, 1 of the surface's own O has changed site. That state's energy includes this, on which the methods can differ much. By a learned potential, the surface with 2 hfac on its Cu atom and 2 H on its O atoms is metastable by about 0.9 eV. RPBE and rev-vdW-DF2 are less sure here. Its own record lists a doubt.", "r²SCAN+rVV10": 2.74, "HSE06-D3(BJ)": 1.94, "rev-vdW-DF2": 1.82}, {"member": "bare Cu₂O(111)", "note": "[Cu with 1 hfac, 1 H] → [vacancy, 1 H] + Cu(hfac). Around the vacancy, 1 of the surface's own O has changed site. That state's energy includes this, on which the methods can differ much. In the surface without its Cu atom and with 1 H in its place, the gap has all but closed in r²SCAN+rVV10, and the methods can differ much over that. In r²SCAN+rVV10 the vacancy can heal by 0.2 eV. RPBE and rev-vdW-DF2 are less sure here. Its own record lists a doubt.", "r²SCAN+rVV10": 3.24, "HSE06-D3(BJ)": 3.96, "rev-vdW-DF2": 2.55, "RPBE": 0.93}, {"member": "bare MgO(100)", "note": "[Mg with 2 hfac, 2 H] → [vacancy, 2 H] + Mg(hfac)₂. By DFT, the surface with 2 hfac on its Mg atom and 2 H on its O atoms is metastable by about 0.3 eV. Its own record lists a doubt.", "r²SCAN+rVV10": 3.14, "HSE06-D3(BJ)": 3.38, "rev-vdW-DF2": 2.51, "RPBE": 0.34, "ωB97M-V": 3.13}, {"member": "bare NiO(100)", "note": "[Ni with 2 hfac, 2 H] → [vacancy, 2 H] + Ni(hfac)₂. With 2 hfac, the Ni atom has moved 2.9 Å from its site, and is already partly removed. In r²SCAN+rVV10 another spin of Ni(hfac)₂ lies within 0.3 eV, which the other methods didn't calculate and may prefer. The Ni ion's spin changes, on which methods differ much. HSE06-D3(BJ) is less sure here. Its own record lists a doubt.", "r²SCAN+rVV10": 3.37, "HSE06-D3(BJ)": 2.99, "rev-vdW-DF2": 1.85, "RPBE": -1.09}, {"member": "bare amorphous Al₂O₃", "note": "[Al with 3 hfac, 3 H] → [vacancy, 3 H] + Al(hfac)₃. With 3 hfac, the Al atom has moved 3.5 Å from its site, and is already partly removed. Around the vacancy, 1 of the surface's own O has changed site. That state's energy includes this, on which the methods can differ much. By a learned potential, the surface with 3 hfac on its Al atom and 3 H on its O atoms is metastable by about 0.5 eV. Its own record lists a doubt.", "r²SCAN+rVV10": 2.28, "HSE06-D3(BJ)": 1.94, "rev-vdW-DF2": 1.8, "RPBE": -0.78, "ωB97M-V": 2.35}, {"member": "bare amorphous HfO₂", "note": "[Hf with 4 hfac, 4 H] → [vacancy, 4 H] + Hf(hfac)₄. With 4 hfac, the Hf atom has moved 5.3 Å from its site, and is already partly removed. By a learned potential, the surface with 4 hfac on its Hf atom and 4 H on its O atoms is metastable by about 0.9 eV. Its own record lists a doubt.", "r²SCAN+rVV10": 2.79, "HSE06-D3(BJ)": 2.37, "rev-vdW-DF2": 1.84, "RPBE": -2.2, "ωB97M-V": 2.99}, {"member": "bare anatase TiO₂(101)", "note": "[Ti with 4 hfac, 4 H] → [vacancy, 4 H] + Ti(hfac)₄. With 4 hfac, the Ti atom has moved 3.1 Å from its site, and is already partly removed. Around the vacancy, 1 proton lies under the surface, and no way there was calculated. So that state's energy isn't that of binding on top. Its own record lists a doubt.", "r²SCAN+rVV10": 3.22, "HSE06-D3(BJ)": 2.96, "rev-vdW-DF2": 2.14, "RPBE": -2.11, "ωB97M-V": 3.37}, {"member": "bare bixbyite In₂O₃(111)", "note": "[In with 3 hfac, 3 H] → [vacancy, 3 H] + In(hfac)₃. With 3 hfac, the In atom has moved 2.2 Å from its site, and is already partly removed. By a learned potential, the surface with 3 hfac on its In atom and 3 H on its O atoms is metastable by about 1.6 eV. Its own record lists a doubt.", "r²SCAN+rVV10": 4.12, "HSE06-D3(BJ)": 3.64, "rev-vdW-DF2": 2.71, "ωB97M-V": 4.29}, {"member": "bare bixbyite Sc₂O₃(111)", "note": "[Sc with 3 hfac, 3 H] → [vacancy, 3 H] + Sc(hfac)₃. With 3 hfac, the Sc atom has moved 2.3 Å from its site, and is already partly removed. By a learned potential, the surface with 3 hfac on its Sc atom and 3 H on its O atoms is metastable by about 1.2 eV. Its own record lists a doubt.", "r²SCAN+rVV10": 5.04, "HSE06-D3(BJ)": 5.0, "rev-vdW-DF2": 4.02, "RPBE": 0.22, "ωB97M-V": 5.25}, {"member": "bare bixbyite Y₂O₃(111)", "note": "[Y with 3 hfac, 3 H] → [vacancy, 3 H] + Y(hfac)₃. With 3 hfac, 1 of the surface's own O has changed site. That state's energy includes this, on which the methods can differ much. With 3 hfac, a ligand is mainly bonded to a neighbouring Y atom. By a learned potential, the surface with 3 hfac on its Y atom and 3 H on its O atoms is metastable by about 1.6 eV.", "r²SCAN+rVV10": 6.6, "HSE06-D3(BJ)": 6.14, "rev-vdW-DF2": 5.44, "RPBE": 1.14, "ωB97M-V": 6.8}, {"member": "bare hexagonal La₂O₃(0001)", "note": "[La with 3 hfac, 3 H] → [vacancy, 3 H] + La(hfac)₃. By a learned potential, the surface with 3 hfac on its La atom and 3 H on its O atoms is metastable by about 0.3 eV. Its own record lists a doubt.", "r²SCAN+rVV10": 5.38, "HSE06-D3(BJ)": 5.09, "rev-vdW-DF2": 4.1, "ωB97M-V": 5.38}, {"member": "bare monoclinic HfO₂(-111)", "note": "[Hf with 4 hfac, 4 H] → [vacancy, 4 H] + Hf(hfac)₄. With 4 hfac, 1 proton lies under the surface, and no way there was calculated. So that state's energy isn't that of binding on top. With 4 hfac, the Hf atom has moved 4.2 Å from its site, and is already partly removed. Its own record lists a doubt.", "r²SCAN+rVV10": 4.43, "HSE06-D3(BJ)": 3.86, "rev-vdW-DF2": 3.1, "RPBE": -2.13, "ωB97M-V": 4.55}, {"member": "bare monoclinic ZrO₂(-111)", "note": "One of its states wasn't found as a sound minimum, though it may have one."}, {"member": "bare rutile GeO₂(110)", "note": "[Ge with 4 hfac, 4 H] → [vacancy, 4 H] + Ge(hfac)₄. With 4 hfac, the Ge atom has moved 4.3 Å from its site, and is already partly removed. By a learned potential, the surface with 4 hfac on its Ge atom and 4 H on its O atoms is metastable by about 0.2 eV. Its own record lists a doubt.", "r²SCAN+rVV10": 2.66, "HSE06-D3(BJ)": 1.87, "ωB97M-V": 2.95}, {"member": "bare rutile SnO₂(110)", "note": "One of its states wasn't found as a sound minimum, though it may have one."}, {"member": "bare rutile TiO₂(110)", "note": "[Ti with 4 hfac, 4 H] → [vacancy, 4 H] + Ti(hfac)₄. With 4 hfac, the Ti atom has moved 5.9 Å from its site, and is already partly removed. Its own record lists a doubt.", "r²SCAN+rVV10": 2.57, "HSE06-D3(BJ)": 2.16, "rev-vdW-DF2": 1.52, "RPBE": -3.39, "ωB97M-V": 2.86}, {"member": "bare wurtzite ZnO(10-10)", "note": "[Zn with 2 hfac, 2 H] → [vacancy, 2 H] + Zn(hfac)₂. By DFT, the surface with 2 hfac on its Zn atom and 2 H on its O atoms is metastable by about 0.6 eV. Its own record lists a doubt.", "r²SCAN+rVV10": 3.31, "HSE06-D3(BJ)": 3.1, "rev-vdW-DF2": 2.61, "RPBE": 0.29, "ωB97M-V": 3.36}, {"member": "bare α-Al₂O₃(0001)", "note": "[Al with 3 hfac, 3 H] → [vacancy, 3 H] + Al(hfac)₃. With 3 hfac, the Al atom has moved 3.0 Å from its site. Its own record lists a doubt.", "r²SCAN+rVV10": 4.84, "HSE06-D3(BJ)": 4.5, "rev-vdW-DF2": 4.15, "RPBE": 0.66, "ωB97M-V": 4.83}, {"member": "bare α-Fe₂O₃(01-12)", "note": "[Fe with 3 hfac, 3 H] → [vacancy, 3 H] + Fe(hfac)₃. With 3 hfac, the Fe atom has moved 2.2 Å from its site, and is already partly removed. In r²SCAN+rVV10 another spin of Fe(hfac)₃ lies within 0.3 eV, which the other methods didn't calculate and may prefer. By a learned potential, the surface with 3 hfac on its Fe atom and 3 H on its O atoms is metastable by about 0.6 eV. HSE06-D3(BJ) is less sure here. Its own record lists a doubt.", "r²SCAN+rVV10": 3.73, "HSE06-D3(BJ)": 3.04, "rev-vdW-DF2": 2.42, "RPBE": -1.36}, {"member": "bare β-Ga₂O₃(010)", "note": "[Ga with 3 hfac, 3 H] → [vacancy, 3 H] + Ga(hfac)₃. With 3 hfac, 1 of the surface's own O has changed site. That state's energy includes this, on which the methods can differ much. With 3 hfac, the Ga atom has moved 3.5 Å from its site, and is already partly removed. Around the vacancy, 1 of the surface's own O has changed site. That state's energy includes this, on which the methods can differ much. The whole face can rebuild to a lower form. Its own record lists a doubt.", "r²SCAN+rVV10": 4.24, "HSE06-D3(BJ)": 3.89, "rev-vdW-DF2": 3.28, "RPBE": -0.07, "ωB97M-V": 4.49}]}, {"quantity": "the energy of the whole removal from this site, in eV", "methods_and_checks": ["A model of a step in thermal atomic layer etching. Materials and reagents are varied systematically, so this pair needn't be a known or workable etch. Each value is the energy of its equation's right side less the left, so a large positive one is a very unfavourable step. What isn't in square brackets is a gas. Each gas is the one written molecule, though some would condense or form dimers, as those of Al and Ga do strongly. Plane-wave PAW DFT, with no zero-point terms. Learned potentials proposed the structures, r²SCAN+rVV10 converged them, and any other method is a single point on those. RPBE has no dispersion term, so can put a state that dispersion binds, as it does a large adsorbed molecule, far too high. This sort missed our check against whether acetylacetone etches oxide powders continuously, a little or not at all, which tests only an order. Over 9 cases, the energy of an atom's whole removal from one flat face in r²SCAN+rVV10 put 7 of 20 like pairs (35%) in the measured order, where the mark was 75% and chance gives 50%. So these energies alone don't tell which oxides an acid etches. No other acid was tested. Split afterwards, 4 of 6 pairs of one valence were right, but only 3 of the other 14. The likely reason is that these energies lack the entropy of the gas that is used up, and so favour a metal that takes more ligands. With two or more ligands on the atom, one search alone can miss a far lower form. "], "members": [{"member": "amorphous SiO₂ with 1.4 free OH per nm²", "note": "[surface] + 4 Hhfac → [vacancy, 4 H] + Si(hfac)₄. Around the vacancy, 1 proton lies under the surface, and no way there was calculated. So that state's energy isn't that of binding on top. Around the vacancy, 1 of the surface's own O has changed site. That state's energy includes this, on which the methods can differ much. By a learned potential, the surface without its Si atom and with 4 H in its place is metastable by about 1.1 eV. The reacting Si is in a strained three-membered ring, so it's probably more reactive than most of a silica surface. The whole face can rebuild to a lower form. Its own record lists a doubt.", "r²SCAN+rVV10": -2.03, "HSE06-D3(BJ)": -1.56, "rev-vdW-DF2": -1.45, "RPBE": 0.56, "ωB97M-V": -2.03}, {"member": "bare CaO(100)", "note": "[surface] + 2 Hhfac → [vacancy, 2 H] + Ca(hfac)₂.", "r²SCAN+rVV10": -1.06, "HSE06-D3(BJ)": -0.82, "rev-vdW-DF2": -0.94, "RPBE": -1.29, "ωB97M-V": -1.03}, {"member": "bare CoO(100)", "note": "[surface] + 2 Hhfac → [vacancy, 2 H] + Co(hfac)₂. In r²SCAN+rVV10 another spin of Co(hfac)₂ lies within 0.3 eV, which the other methods didn't calculate and may prefer. HSE06-D3(BJ) and rev-vdW-DF2 are less sure here. Its own record lists a doubt.", "r²SCAN+rVV10": -0.76, "HSE06-D3(BJ)": -0.41, "rev-vdW-DF2": -1.15}, {"member": "bare Cr₂O₃(01-12)", "note": "[surface] + 3 Hhfac → [vacancy, 3 H] + Cr(hfac)₃. HSE06-D3(BJ) is less sure here. Its own record lists a doubt.", "r²SCAN+rVV10": -2.64, "HSE06-D3(BJ)": -2.3, "rev-vdW-DF2": -2.21, "RPBE": -1.55, "ωB97M-V": -2.6}, {"member": "bare CuO(111)", "note": "[surface] + 2 Hhfac → [vacancy, 2 H] + Cu(hfac)₂. RPBE and rev-vdW-DF2 are less sure here. Its own record lists a doubt.", "r²SCAN+rVV10": -1.05, "HSE06-D3(BJ)": -1.12}, {"member": "bare Cu₂O(111)", "note": "[surface] + Hhfac → [vacancy, 1 H] + Cu(hfac). Around the vacancy, 1 of the surface's own O has changed site. That state's energy includes this, on which the methods can differ much. In the surface without its Cu atom and with 1 H in its place, the gap has all but closed in r²SCAN+rVV10, and the methods can differ much over that. In r²SCAN+rVV10 the vacancy can heal by 0.2 eV. RPBE and rev-vdW-DF2 are less sure here. Its own record lists a doubt.", "r²SCAN+rVV10": 1.52, "HSE06-D3(BJ)": 2.38, "rev-vdW-DF2": 1.33, "RPBE": 0.89}, {"member": "bare MgO(100)", "note": "[surface] + 2 Hhfac → [vacancy, 2 H] + Mg(hfac)₂. Its own record lists a doubt.", "r²SCAN+rVV10": -0.41, "HSE06-D3(BJ)": -0.1, "rev-vdW-DF2": -0.33, "RPBE": -0.34, "ωB97M-V": -0.38}, {"member": "bare NiO(100)", "note": "[surface] + 2 Hhfac → [vacancy, 2 H] + Ni(hfac)₂. In r²SCAN+rVV10 another spin of Ni(hfac)₂ lies within 0.3 eV, which the other methods didn't calculate and may prefer. The Ni ion's spin changes, on which methods differ much. HSE06-D3(BJ) is less sure here. Its own record lists a doubt.", "rev-vdW-DF2": -0.89, "ωB97M-V": 0.21}, {"member": "bare amorphous Al₂O₃", "note": "[surface] + 3 Hhfac → [vacancy, 3 H] + Al(hfac)₃. Around the vacancy, 1 of the surface's own O has changed site. That state's energy includes this, on which the methods can differ much. Its own record lists a doubt.", "r²SCAN+rVV10": -4.29, "HSE06-D3(BJ)": -3.92, "rev-vdW-DF2": -3.82, "RPBE": -2.87, "ωB97M-V": -4.17}, {"member": "bare amorphous HfO₂", "note": "[surface] + 4 Hhfac → [vacancy, 4 H] + Hf(hfac)₄. Its own record lists a doubt.", "r²SCAN+rVV10": -4.68, "HSE06-D3(BJ)": -4.13, "rev-vdW-DF2": -4.04, "RPBE": -2.53, "ωB97M-V": -4.69}, {"member": "bare anatase TiO₂(101)", "note": "[surface] + 4 Hhfac → [vacancy, 4 H] + Ti(hfac)₄. Around the vacancy, 1 proton lies under the surface, and no way there was calculated. So that state's energy isn't that of binding on top. Its own record lists a doubt.", "r²SCAN+rVV10": -1.6, "HSE06-D3(BJ)": -0.72, "RPBE": 0.52, "ωB97M-V": -1.4}, {"member": "bare bixbyite In₂O₃(111)", "note": "[surface] + 3 Hhfac → [vacancy, 3 H] + In(hfac)₃. Its own record lists a doubt.", "r²SCAN+rVV10": -1.48, "HSE06-D3(BJ)": -1.24, "rev-vdW-DF2": -1.09, "RPBE": -0.73, "ωB97M-V": -1.45}, {"member": "bare bixbyite Sc₂O₃(111)", "note": "[surface] + 3 Hhfac → [vacancy, 3 H] + Sc(hfac)₃. Its own record lists a doubt.", "r²SCAN+rVV10": -1.89, "HSE06-D3(BJ)": -1.62, "rev-vdW-DF2": -1.64, "RPBE": -1.45, "ωB97M-V": -1.9}, {"member": "bare bixbyite Y₂O₃(111)", "note": "[surface] + 3 Hhfac → [vacancy, 3 H] + Y(hfac)₃.", "r²SCAN+rVV10": -2.11, "HSE06-D3(BJ)": -1.96, "rev-vdW-DF2": -1.9, "RPBE": -1.95, "ωB97M-V": -2.15}, {"member": "bare hexagonal La₂O₃(0001)", "note": "[surface] + 3 Hhfac → [vacancy, 3 H] + La(hfac)₃. Its own record lists a doubt.", "r²SCAN+rVV10": -2.34, "HSE06-D3(BJ)": -2.24, "rev-vdW-DF2": -2.16, "RPBE": -2.53, "ωB97M-V": -2.49}, {"member": "bare monoclinic HfO₂(-111)", "note": "[surface] + 4 Hhfac → [vacancy, 4 H] + Hf(hfac)₄. Its own record lists a doubt.", "r²SCAN+rVV10": -3.21, "HSE06-D3(BJ)": -2.63, "rev-vdW-DF2": -2.74, "RPBE": -1.43, "ωB97M-V": -3.19}, {"member": "bare monoclinic ZrO₂(-111)", "note": "[surface] + 4 Hhfac → [vacancy, 4 H] + Zr(hfac)₄.", "r²SCAN+rVV10": -3.08, "HSE06-D3(BJ)": -2.45, "rev-vdW-DF2": -2.63, "ωB97M-V": -3.07}, {"member": "bare rutile GeO₂(110)", "note": "[surface] + 4 Hhfac → [vacancy, 4 H] + Ge(hfac)₄. Its own record lists a doubt.", "r²SCAN+rVV10": -1.29, "HSE06-D3(BJ)": -0.6, "rev-vdW-DF2": -0.66, "RPBE": 1.1, "ωB97M-V": -1.33}, {"member": "bare rutile SnO₂(110)", "note": "[surface] + 4 Hhfac → [vacancy, 4 H] + Sn(hfac)₄. Its own record lists a doubt.", "r²SCAN+rVV10": -2.07, "HSE06-D3(BJ)": -1.33, "rev-vdW-DF2": -1.47, "RPBE": -0.03, "ωB97M-V": -2.0}, {"member": "bare rutile TiO₂(110)", "note": "[surface] + 4 Hhfac → [vacancy, 4 H] + Ti(hfac)₄. Its own record lists a doubt.", "r²SCAN+rVV10": -1.92, "HSE06-D3(BJ)": -1.09, "rev-vdW-DF2": -1.43, "RPBE": 0.32, "ωB97M-V": -1.77}, {"member": "bare wurtzite ZnO(10-10)", "note": "[surface] + 2 Hhfac → [vacancy, 2 H] + Zn(hfac)₂. Its own record lists a doubt.", "r²SCAN+rVV10": -1.13, "HSE06-D3(BJ)": -1.02, "rev-vdW-DF2": -1.02, "RPBE": -1.11}, {"member": "bare α-Al₂O₃(0001)", "note": "[surface] + 3 Hhfac → [vacancy, 3 H] + Al(hfac)₃. Its own record lists a doubt.", "r²SCAN+rVV10": -3.57, "HSE06-D3(BJ)": -3.11, "rev-vdW-DF2": -3.13, "RPBE": -2.31, "ωB97M-V": -3.45}, {"member": "bare α-Fe₂O₃(01-12)", "note": "[surface] + 3 Hhfac → [vacancy, 3 H] + Fe(hfac)₃. In r²SCAN+rVV10 another spin of Fe(hfac)₃ lies within 0.3 eV, which the other methods didn't calculate and may prefer. HSE06-D3(BJ) is less sure here. Its own record lists a doubt.", "r²SCAN+rVV10": -1.91, "HSE06-D3(BJ)": -1.92, "rev-vdW-DF2": -1.14, "RPBE": -0.67, "ωB97M-V": -2.17}, {"member": "bare β-Ga₂O₃(010)", "note": "[surface] + 3 Hhfac → [vacancy, 3 H] + Ga(hfac)₃. Around the vacancy, 1 of the surface's own O has changed site. That state's energy includes this, on which the methods can differ much. The whole face can rebuild to a lower form. Its own record lists a doubt.", "r²SCAN+rVV10": -4.37, "HSE06-D3(BJ)": -4.06, "rev-vdW-DF2": -3.8, "RPBE": -3.24, "ωB97M-V": -4.29}]}, {"quantity": "the energy of the whole removal from the bulk crystal, in eV", "methods_and_checks": ["A model of a step in thermal atomic layer etching. Materials and reagents are varied systematically, so this pair needn't be a known or workable etch. Each value is the energy of its equation's right side less the left, so a large positive one is a very unfavourable step. What isn't in square brackets is a gas. Each gas is the one written molecule, though some would condense or form dimers, as those of Al and Ga do strongly. Plane-wave PAW DFT, with no zero-point terms. Learned potentials proposed the structures, r²SCAN+rVV10 converged them, and any other method is a single point on those. RPBE has no dispersion term, so can put a state that dispersion binds, as it does a large adsorbed molecule, far too high. This sort missed our check against whether acetylacetone etches oxide powders continuously, a little or not at all, which tests only an order. Over 9 cases, the energy of an atom's whole removal from one flat face in r²SCAN+rVV10 put 7 of 20 like pairs (35%) in the measured order, where the mark was 75% and chance gives 50%. So these energies alone don't tell which oxides an acid etches. No other acid was tested. Split afterwards, 4 of 6 pairs of one valence were right, but only 3 of the other 14. The likely reason is that these energies lack the entropy of the gas that is used up, and so favour a metal that takes more ligands. With two or more ligands on the atom, one search alone can miss a far lower form. "], "members": [{"member": "bare CaO(100)", "note": "[Ca's share of the crystal] + 2 Hhfac → Ca(hfac)₂ + H₂O. It doesn't depend on the face.", "r²SCAN+rVV10": -0.25, "HSE06-D3(BJ)": -0.09, "rev-vdW-DF2": -0.27, "RPBE": -0.91, "ωB97M-V": -0.31}, {"member": "bare CoO(100)", "note": "[Co's share of the crystal] + 2 Hhfac → Co(hfac)₂ + H₂O. In r²SCAN+rVV10 another spin of Co(hfac)₂ lies within 0.3 eV, which the other methods didn't calculate and may prefer. It doesn't depend on the face. Its own record lists a doubt.", "r²SCAN+rVV10": -0.1, "rev-vdW-DF2": -0.16, "RPBE": -0.78}, {"member": "bare Cr₂O₃(01-12)", "note": "[Cr's share of the crystal] + 3 Hhfac → Cr(hfac)₃ + 1.5 H₂O. It doesn't depend on the face. HSE06-D3(BJ) is less sure here. Its own record lists a doubt.", "r²SCAN+rVV10": -0.72, "rev-vdW-DF2": -0.66, "RPBE": -0.8, "ωB97M-V": -0.65}, {"member": "bare CuO(111)", "note": "[Cu's share of the crystal] + 2 Hhfac → Cu(hfac)₂ + H₂O. It doesn't depend on the face. Its own record lists a doubt.", "r²SCAN+rVV10": -0.05, "HSE06-D3(BJ)": -0.03, "rev-vdW-DF2": -0.02, "RPBE": -0.48}, {"member": "bare Cu₂O(111)", "note": "[Cu's share of the crystal] + Hhfac → Cu(hfac) + 0.5 H₂O. It doesn't depend on the face. Its own record lists a doubt.", "r²SCAN+rVV10": 1.81, "HSE06-D3(BJ)": 1.68, "rev-vdW-DF2": 1.53, "RPBE": 1.06}, {"member": "bare MgO(100)", "note": "[Mg's share of the crystal] + 2 Hhfac → Mg(hfac)₂ + H₂O. It doesn't depend on the face. Its own record lists a doubt.", "r²SCAN+rVV10": 0.04, "HSE06-D3(BJ)": 0.26, "rev-vdW-DF2": -0.07, "RPBE": -0.56, "ωB97M-V": 0.01}, {"member": "bare NiO(100)", "note": "[Ni's share of the crystal] + 2 Hhfac → Ni(hfac)₂ + H₂O. In r²SCAN+rVV10 another spin of Ni(hfac)₂ lies within 0.3 eV, which the other methods didn't calculate and may prefer. The Ni ion's spin changes, on which methods differ much. It doesn't depend on the face. Its own record lists a doubt.", "r²SCAN+rVV10": 0.18, "HSE06-D3(BJ)": 0.45, "rev-vdW-DF2": -0.57, "RPBE": -0.85, "ωB97M-V": 0.45}, {"member": "bare anatase TiO₂(101)", "note": "[Ti's share of the crystal] + 4 Hhfac → Ti(hfac)₄ + 2 H₂O. It doesn't depend on the face. Its own record lists a doubt.", "r²SCAN+rVV10": -0.04, "HSE06-D3(BJ)": 0.63, "rev-vdW-DF2": 0.11, "RPBE": 0.89, "ωB97M-V": 0.11}, {"member": "bare bixbyite In₂O₃(111)", "note": "[In's share of the crystal] + 3 Hhfac → In(hfac)₃ + 1.5 H₂O. It doesn't depend on the face. Its own record lists a doubt.", "HSE06-D3(BJ)": -0.1, "rev-vdW-DF2": -0.16, "RPBE": -0.42, "ωB97M-V": -0.27}, {"member": "bare bixbyite Sc₂O₃(111)", "note": "[Sc's share of the crystal] + 3 Hhfac → Sc(hfac)₃ + 1.5 H₂O. It doesn't depend on the face. Its own record lists a doubt.", "r²SCAN+rVV10": -0.52, "HSE06-D3(BJ)": -0.29, "RPBE": -0.78, "ωB97M-V": -0.57}, {"member": "bare bixbyite Y₂O₃(111)", "note": "[Y's share of the crystal] + 3 Hhfac → Y(hfac)₃ + 1.5 H₂O. It doesn't depend on the face.", "r²SCAN+rVV10": -0.7, "HSE06-D3(BJ)": -0.56, "rev-vdW-DF2": -0.65, "RPBE": -1.07, "ωB97M-V": -0.77}, {"member": "bare hexagonal La₂O₃(0001)", "note": "[La's share of the crystal] + 3 Hhfac → La(hfac)₃ + 1.5 H₂O. It doesn't depend on the face. Its own record lists a doubt.", "r²SCAN+rVV10": -0.81, "HSE06-D3(BJ)": -0.67, "rev-vdW-DF2": -0.78, "RPBE": -1.42, "ωB97M-V": -0.93}, {"member": "bare monoclinic HfO₂(-111)", "note": "[Hf's share of the crystal] + 4 Hhfac → Hf(hfac)₄ + 2 H₂O. It doesn't depend on the face. Its own record lists a doubt.", "r²SCAN+rVV10": -0.71, "HSE06-D3(BJ)": -0.27, "rev-vdW-DF2": -0.57, "RPBE": -0.11, "ωB97M-V": -0.74}, {"member": "bare monoclinic ZrO₂(-111)", "note": "[Zr's share of the crystal] + 4 Hhfac → Zr(hfac)₄ + 2 H₂O. It doesn't depend on the face.", "r²SCAN+rVV10": -0.75, "rev-vdW-DF2": -0.59, "RPBE": -0.15, "ωB97M-V": -0.75}, {"member": "bare rutile GeO₂(110)", "note": "[Ge's share of the crystal] + 4 Hhfac → Ge(hfac)₄ + 2 H₂O. It doesn't depend on the face. Its own record lists a doubt.", "r²SCAN+rVV10": 1.16, "HSE06-D3(BJ)": 1.57, "rev-vdW-DF2": 1.31, "RPBE": 1.93, "ωB97M-V": 1.08}, {"member": "bare rutile SnO₂(110)", "note": "[Sn's share of the crystal] + 4 Hhfac → Sn(hfac)₄ + 2 H₂O. It doesn't depend on the face. Its own record lists a doubt.", "r²SCAN+rVV10": 0.43, "HSE06-D3(BJ)": 0.94, "rev-vdW-DF2": 0.56, "RPBE": 1.14, "ωB97M-V": 0.52}, {"member": "bare rutile TiO₂(110)", "note": "[Ti's share of the crystal] + 4 Hhfac → Ti(hfac)₄ + 2 H₂O. It doesn't depend on the face. Its own record lists a doubt.", "r²SCAN+rVV10": -0.04, "HSE06-D3(BJ)": 0.62, "rev-vdW-DF2": 0.08, "RPBE": 0.75, "ωB97M-V": 0.13}, {"member": "bare wurtzite ZnO(10-10)", "note": "[Zn's share of the crystal] + 2 Hhfac → Zn(hfac)₂ + H₂O. It doesn't depend on the face. Its own record lists a doubt.", "HSE06-D3(BJ)": 0.13, "rev-vdW-DF2": 0.08, "RPBE": -0.35, "ωB97M-V": 0.06}, {"member": "bare α-Al₂O₃(0001)", "note": "[Al's share of the crystal] + 3 Hhfac → Al(hfac)₃ + 1.5 H₂O. It doesn't depend on the face. Its own record lists a doubt.", "r²SCAN+rVV10": -0.64, "HSE06-D3(BJ)": -0.35, "rev-vdW-DF2": -0.56, "RPBE": -0.61, "ωB97M-V": -0.62}, {"member": "bare α-Fe₂O₃(01-12)", "note": "[Fe's share of the crystal] + 3 Hhfac → Fe(hfac)₃ + 1.5 H₂O. In r²SCAN+rVV10 another spin of Fe(hfac)₃ lies within 0.3 eV, which the other methods didn't calculate and may prefer. It doesn't depend on the face. HSE06-D3(BJ) is less sure here. Its own record lists a doubt.", "r²SCAN+rVV10": -0.22, "HSE06-D3(BJ)": -0.26, "rev-vdW-DF2": 0.04, "RPBE": -0.17, "ωB97M-V": -0.3}, {"member": "bare β-Ga₂O₃(010)", "note": "[Ga's share of the crystal] + 3 Hhfac → Ga(hfac)₃ + 1.5 H₂O. It doesn't depend on the face. Its own record lists a doubt.", "r²SCAN+rVV10": -0.39, "HSE06-D3(BJ)": -0.19, "rev-vdW-DF2": -0.28, "RPBE": -0.32, "ωB97M-V": -0.36}]}]}